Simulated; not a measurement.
{"formula": "PrIrGe", "space_group": "Pnma", "property": "optical response and colour of a metal", "method": {"name": "r²SCAN", "program": "our DFT code", "known_error": "In our tests on 21 metals, its reflectance near 633 nm missed the measured one by 4 percentage points in the median, but by 19 to 28 in copper, TiN and AuAl₂, and in an earlier test by 38 in VN."}, "notes": ["The spectrum is that of independent particles, without local fields or spin–orbit coupling. The free electrons' damping isn't calculated, but taken as 0.1 eV. The transitions between bands are smeared by 0.1 eV, and their lifetimes, which would smooth peaks and dips, are left out.", "A reflectance is a flat surface's at normal incidence, and the colour is that of its mirror reflection in daylight. They and ε are means over polarisations. The film is free-standing and has that mean ε, and the sunlight is AM1.5G. The sphere is far smaller than the wavelength, and a value for a range is a mean over photon energy. The dip is the lowest clear local minimum from 390 to 750 nm, and its place is only rough.", "The 4f electrons of Pr are held in the core, so every transition from or to them is missing.", "The lowest plasmon is taken as the first energy at which ε₁ rises through zero with an ε₂ under 2, or under 5 if that zero is sharp. The strongest peak of energy loss can lie far higher. Over 8 eV ε₁ often grazes zero, so the plasmon can be many eV wide, and another zero could have counted. Its energy hasn't been tested against measurement.", "The remaining notes are on the crystal's structure and ground state.", "Pr is calculated as trivalent, with its 4f electrons held in the core, so their moment and levels are left out. Its PAW file is pslibrary's, regenerated with an added f projector that was set by agreement with VASP.", "The ground state's values with spin–orbit coupling are our DFT code's without it, plus the changes that VASP finds in r²SCAN, since our DFT code can't add it with our PAW files that hold 4f electrons in the core."], "values": {"unscreened_plasma_energy_of_free_electrons_eV": 2.34, "least_unscreened_plasma_energy_over_polarisations_eV": 2.11, "polarisation_of_plasmon_and_onset": "along c", "lowest_plasmon_eV": 15.9, "interband_onset_eV": null, "reflectance_percent": {"450 nm": 47, "550 nm": 45, "633 nm": 44, "650 nm": 45}, "permittivity_at_633_nm": {"ε1": 6.3, "ε2": 15}, "dip_in_reflectance": {"wavelength_nm": 610, "reflectance_percent": 43}, "interband_ε2": {"0.5 eV": 32, "0.75 eV": 35, "1 eV": 27, "1.25 eV": 29, "1.5 eV": 23, "2 eV": 14, "3 eV": 17, "5 eV": 11}, "colour_CIELAB": {"L*": 72, "a*": -1, "b*": -2, "C*": 2}, "sunlight_absorbed_by_an_opaque_piece_percent": 50, "daylight_through_a_10_nm_film_percent": 28, "width_of_hyperbolic_range_eV": 0.0, "absorption_of_a_small_sphere_in_water_um2_per_um3": {"400 to 700 nm": 12, "700 to 1350 nm": 4.9}, "mean_interband_ε2_from_800_to_2500_nm": 30}, "structure": {"cell": {"a": 7.38, "b": 4.496, "c": 7.292}, "sites": [["Pr", "4c", 0.0177, 0.25, 0.1784], ["Ir", "4c", 0.3554, 0.25, 0.9275], ["Ge", "4c", 0.1941, 0.25, 0.6095]], "relaxed_in": "r²SCAN", "starting_structure": "a calculated one from the Materials Project"}, "ground_state": {"method": "r²SCAN", "program": "our DFT code", "energy_above_hull_meV_per_atom": 25, "magnetic_order_without_4f_moments": "none"}, "notes_on_the_results": {"notes": ["The free electrons' plasma energy is 2.34 eV (2.1 along a, 2.3 along b and 2.6 along c). The plasmon is given for light polarised along c, where the crystal conducts best. That polarisation's ε₁ first rises through zero at 0.30 eV, but with an ε₂ of 52 that is too damped to count as a plasmon. The lowest zero that is sharp, or has little loss, is the plasmon at 15.90 eV.", "Up to 8 eV, the mean ε₂ of the transitions between bands has a local peak of 36 at 0.7 eV. For light polarised along c, the ε₂ of the transitions between bands is already over 1 at 0.3 eV, the lowest energy that is looked at, so no onset is given. A clear window, in which it stays under 1 just above the plasmon, is looked for only where the plasmon lies under 5 eV.", "At 633 nm, depending on the polarisation, it reflects 40% along a, 45% along b and 47% along c, a contrast of 7 points.", "The absorption of a small sphere of it in water has no strong, clear peak between 0.5 and 5 eV, but rises to 42 μm² per μm³ by 5 eV. The sphere's plasmon needs ε₁ near −3.5 and a small ε₂.", "From 4.26 eV to 5.14 eV, ε₁ is negative for one polarisation and positive for another, and that is the widest of several such stretches. But to count as hyperbolic it has to be larger in size than ε₂ in both, and no such range is 0.05 eV wide. Within that stretch it comes nearest at 4.64 eV, where ε is 1.1 + 9.9i along a, 0.36 + 11i along b and −1.3 + 11i along c.", "The remaining notes are on the crystal's structure and ground state.", "The crystal lies 25 meV per atom above another structure of this formula, one built by analogy with a form of LaIrGe, in space group I4_1md."]}, "run_times": {"this_property": ["Our DFT code, r²SCAN single point with independent-particle optics (12 atoms, 240 k-points, 110 empty bands): 38 min on 4 vCPUs (AMD EPYC)."]}}